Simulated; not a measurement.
{"formula": "CoTe2", "space_group": "Pnnm", "property": "electric field gradients and quadrupole couplings", "method": {"name": "r²SCAN", "program": "dft", "known_error": "In our tests on 74 crystals, none a known magnet or with a U, 83 quadrupole couplings lay typically 10% from the measured ones, but small ones can be far off, and in four salts with nearly degenerate d orbitals Fe's Mössbauer splittings were mostly 1.6 to 3 times too large."}, "notes": ["The gradients are for atoms at rest. Vzz is the tensor's principal value of largest size. A coupling is the size of eQVzz/h, for the isotope's tabulated quadrupole moment Q (Stone, IAEA, INDC(NDS)-0833, 2021).", "Spin–orbit coupling is left out, which can move the gradients at and beside Te. In our tests it moved some heavy elements' by next to nothing, and Bi's in Bi₂Se₃ by over half.", "The gradients are those of the magnetic state, whose order, uneven filling of the orbitals or slight distortion can give a site a gradient or an asymmetry that the structure's symmetry forbids. Where it makes a site's atoms differ, the largest is given. An NQR line leaves out the hyperfine field of that order, which would split it.", "The remaining notes are on the crystal's structure and ground state.", "r²SCAN can give a metal moments that are too large, or that the real one lacks, and can choose the wrong order."], "caution": "Some of these results are doubtful; see the notes after them.", "structure": {"cell": {"a": 5.329, "b": 6.396, "c": 3.938}, "sites": [["Co", "2a", 0, 0, 0], ["Te", "4g", 0.2197, 0.3657, 0]], "relaxed_in": "r²SCAN", "starting_structure": "a measured one from the Crystallography Open Database"}, "values": {"sites": {"Co": {"Vzz_1e21_V_per_m2": -1.85, "asymmetry": 0.97, "isotope": "59Co", "quadrupole_coupling_size_MHz": 18.7, "highest_NQR_line_MHz": 3.61}, "Te": {"Vzz_1e21_V_per_m2": 36.1, "asymmetry": 0.43}}}, "ground_state": {"method": "r²SCAN", "program": "dft", "energy_above_hull_meV_per_atom": 0, "magnetic_order": "ferromagnetic"}, "notes_on_the_results": {"notes": ["By Löwdin's projections, Co's d orbitals hold 7.94 electrons, and dxy + dx²−y² − (dxz + dyz)/2 − dz² is −0.03, with z along the axis of Vzz. These counts move charge from anions to cations, so they compare only between sites with like neighbours, and to about 0.03 electron. A positive imbalance makes Vzz more positive, but uneven p orbitals, which aren't counted, often outweigh it.", "At Te, a coarser mesh of k-points may change the gradient by up to a quarter, or by 0.04 × 10²¹ V/m² where it is small.", "Where the asymmetry is near 1, Vzz's sign and axis say little."]}, "run_times": {"this_property": ["r²SCAN single point with electric field gradients, 2 runs (6 atoms, spin-polarised): 35 s (1,386 k-points) and 72 s (2,970 k-points) on 16 vCPUs (AMD EPYC).", "r²SCAN single point (6 atoms, 672 k-points, spin-polarised): 2.4 min on 4 vCPUs (AMD EPYC).", "Together these used 38 vCPU-minutes."]}}